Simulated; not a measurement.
{"formula": "BaSr4Te5", "space_group": "I4/mmm", "property": "refractive index and optical absorption", "method": {"name": "r²SCAN with spin–orbit coupling, by independent particles, with the shift that would give HSE06's gap without the coupling, and without excitons, local fields or phonons", "program": "dft", "known_error": "In our tests it missed 15 measured gaps of compounds of Tl, Pb or Bi by 0.4 eV on average, mostly too low, and eight refractive indices were 4% too high."}, "notes": ["Each transition is smeared by 0.1 eV, which limits how well an onset is placed.", "The onsets share the error of HSE06's gap. In our tests on 150 semiconductors to which it gave 1 to 4 eV, HSE06 missed the measured gap by 0.3 eV on average, and was up to about 1 eV too narrow in ionic ones.", "The remaining notes are on the crystal's structure and ground state.", "The gap in r²SCAN+rVV10 is typically 20 to 30% too narrow, by our tests.", "With spin–orbit coupling a gap in r²SCAN+rVV10 is usually too narrow, so it needn't be nearer the real one than the gap without."], "caution": "Some of these results are doubtful; see the notes after them.", "values": {"refractive_index_at_long_wavelengths": 2.33, "electronic_permittivity": 5.43, "refractive_index_at_589_nm": 2.52, "refractive_index_at_589_nm_by_polarisation": {"across c": 2.53, "along c": 2.52}, "birefringence_at_long_wavelengths": 0.001, "birefringence_at_589_nm": 0.006, "abbe_number": null, "onset_of_direct_absorption_at_1_per_μm_eV": 2.7, "onset_above_band_gap_eV": 0.64, "onset_of_direct_absorption_at_10_per_μm_eV": 3.21, "direct_absorption_at_589_nm_per_μm": 0.026, "efficiency_of_an_ideal_solar_cell_0.5_μm_thick_by_direct_absorption_percent": 8.9}, "structure": {"cell": {"a": 4.773, "c": 33.679}, "sites": [["Ba", "2a", 0, 0, 0], ["Sr", "4e", 0, 0, 0.201], ["Sr", "4e", 0, 0, 0.3986], ["Te", "2b", 0, 0, 0.5], ["Te", "4e", 0, 0, 0.1026], ["Te", "4e", 0, 0, 0.2997]], "relaxed_in": "r²SCAN+rVV10", "starting_structure": "a calculated one from the Alexandria database"}, "ground_state": {"method": "r²SCAN+rVV10", "program": "dft", "energy_above_hull_meV_per_atom": 13, "magnetic_order": "none"}, "notes_on_the_results": {"notes": ["Every transition is moved up by 0.33 eV, which without the coupling would make the least direct gap 2.36 eV, as in HSE06. The coupling narrows r²SCAN's least direct gap by 0.27 eV, to 1.77 eV, which the shift makes 2.09 eV. It narrows r²SCAN's band gap by 0.27 eV, and the same change turns the 2.33 eV in HSE06 into 2.06 eV.", "Direct absorption that is under 1 per μm, but can still matter in a thick piece, begins at the least direct gap of 2.09 eV.", "Some polarisation reaches 1 per μm at 2.66 eV, and at 2.74 eV all of them do, a spread of 0.08 eV. By axis, it is first reached at 2.66 eV across c and 2.74 eV along c.", "Up to 9 eV, the mean ε₂, smoothed, has a peak of 8.4 at 5.6 eV.", "Light of 589 nm lies above the direct gap, so the index there is the real part of a complex one, which we haven't tested and which can change fast with the wavelength. The mean index rises by 0.1970 from 656 to 486 nm, for an Abbe number of 7.7, which doesn't count, since the crystal absorbs at or near those wavelengths.", "Sunlight (AM1.5G) offers 13.2 mA/cm² above the band gap of 2.06 eV, of which a film 500 nm thick on a mirror, with no reflection at its front, absorbs 5.6. With only the radiative loss of a perfect absorber with that gap, a film's efficiency would be 8.9%.", "Without the coupling, by the same functional and shift, absorption would reach 1 per μm at 2.86 eV, which is 0.53 eV above its band gap of 2.33 eV; the spread between polarisations would be 0.17 eV; the index at 589 nm would be 2.51; a film's efficiency would be 7.1%."]}, "run_times": {"this_property": ["r²SCAN single point, 2 runs (10 atoms): 7 s (25 k-points) and 12 s (128 k-points) on 4 vCPUs (AMD EPYC).", "r²SCAN single point with band energies, 2 runs (10 atoms, 25 k-points): 10 s (bands at 6 k-points) and 15 s (bands at 31 k-points) on 4 vCPUs (AMD EPYC).", "HSE06 single point with band energies (10 atoms, 25 k-points, bands at 3 k-points): 18 s on 16 vCPUs (AMD EPYC).", "r²SCAN+SOC single point with band energies (10 atoms, 25 k-points, with a search for the band edges over many further k-points): 13 s on 16 vCPUs (AMD EPYC).", "r²SCAN+SOC single point with independent-particle optics (10 atoms, 49 k-points, 3,136-point k-mesh for the optics, 180 empty bands): 39 min on 32 vCPUs (AMD EPYC).", "r²SCAN single point with independent-particle optics (10 atoms, 49 k-points, 3,136-point k-mesh for the optics, 90 empty bands): 2.6 min on 16 vCPUs (AMD EPYC).", "r²SCAN single point with independent-particle optics (10 atoms, 49 k-points, 90 empty bands): 2.8 min on 4 vCPUs (AMD EPYC).", "Together these used 22 vCPU-hours."]}}